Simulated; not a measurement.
{"material": "amorphous SiO₂/largely crystalline HfO₂ with an oxide layer of 50% Tb and 50% Ti", "family": "dipole layers between amorphous silica and largely crystalline hafnia", "design": {"dopant": "Tb", "codopant": "Ti", "share": 50}, "added_cations_1e14_per_cm2": {"Tb": 3.63, "Ti": 3.63}, "method": "Learned potentials made this structure. NEP89 quenched the two films, and PET-MAD relaxed them, and then, with every mass set to 25 u, melted the middle of the stack at 5000 K, held it at 3200 K for 4.5 ps, cooled it to 1400 K in 9 ps and then to 100 K, and relaxed it. r²SCAN in our DFT code at 500 eV (PAW, Γ point, dipole correction) then relaxed it for up to 12 steps, towards 0.12 eV/Å. Atoms tagged 0 stayed where the potentials put them, and those tagged 2 moved as one body. The undoped stacks' and crystalline oxides' values were calculated beforehand in our DFT code, with the same PAW files. A threshold shift is the vacuum step of a blank, which is the same stack with a layer of HfO₂, less this stack's. The learned potential is poor for open 4f shells, so it melted Y in place of Tb, and only the DFT relaxation tells the two apart. There Tb is trivalent, with its 4f electrons held in the core, so their levels are left out of the gap.", "check_against_measurements": "This method missed its check: for six elements, differences between mean shifts were 0.32 V off, where 0.25 was allowed and predicting no change gives 0.44. That supports a large change's direction, and not its size. The other quantities are unchecked. No measured shift was compared for Tb. Measured with Ti alone, in other stacks: about +0.25 V for 1 nm of its oxide (Maeng et al., Applied Physics Letters 96, 082905, 2010).", "limits": "There is no silicon channel, gate metal or fixed charge, and the layer was put at the interface by hand. The potentials have no explicit long-range electrostatics. PET-MAD's energies favour large dipoles more than r²SCAN's do, so it probably exaggerates differences between layers. The slab's free faces can set its gap. The melt's height is fixed by an assumed volume for each oxide, which the added thickness mostly repeats.", "note": "This is one small glass. Its step scatters from glass to glass by 0.6 to 1.2 V, depending on the layer, so only the mean of many is a prediction. A state's shares are as our DFT code divides it among the atoms, and another division would give other shares.", "caution": "Some of these results are doubtful; see the notes after them.", "zero_of_the_shifts": "The blank only adds HfO₂ to HfO₂, which should shift nothing, yet its vacuum step lies 0.26 ± 0.05 V from that of the stack with no layer, for an unknown cause. So the zero of these shifts is unsure by about that much, and those from the blank were mostly more negative than the measured ones. This layer's mean shift is negative from the blank and positive from the stack with no layer, so the calculation doesn't show which way it moves a threshold.", "threshold_shift_of_all_cells_V": {"mean": -0.234, "standard_error": 0.068, "cells": 128, "mean_from_the_stack_with_no_layer": 0.031}, "r2SCAN": {"vacuum_step_hafnia_less_silica_eV": -1.075, "slab_gap_eV": 3.529, "highest_filled_state_shares": {"O": 0.94, "Si": 0.0, "Hf": 0.02, "Tb": 0.02, "Ti": 0.01}, "lowest_empty_state_shares": {"O": 0.24, "Si": 0.01, "Hf": 0.02, "Tb": 0.01, "Ti": 0.71}, "threshold_shift_V": 0.191, "largest_force_left_eV_per_angstrom": 0.117, "dopants": {"Tb": {"effective_coordination_number": 5.49, "oxygen_bond_angstrom": 2.282, "share_of_its_oxygens_on_Si": 0.05, "share_of_its_oxygens_on_Hf": 0.68}, "Ti": {"effective_coordination_number": 3.72, "oxygen_bond_angstrom": 1.819, "share_of_its_oxygens_on_Si": 0.0, "share_of_its_oxygens_on_Hf": 0.69}}, "Si_O_Si_bridges": 47, "oxygens_on_one_Si": 2, "O_O_bonds": 0}, "structure_from_the_learned_potentials": {"cell_angstrom": [10.5, 10.5, 29.0], "elements": "O Si O O O O Si O O O Si O O Si O O Si Si Si O O Si O O O Si Si O Si O O O Si O O Si Si O O Si O Si O Si O O O O Si Si O O Si O O Si O O Si O O O O O O O Si O O O Si O O O Hf O O O O O Hf O O Hf O O Hf O O O Hf O O O Hf O O O Hf O Hf O O O O O O O O O O O Hf O O Hf Hf Hf O O Hf O O Hf Hf Hf Hf Hf Hf Hf O O O Hf Hf Hf O O O O O O Hf O O O Tb Ti Ti Tb Tb O Ti O O O O O O Ti Tb O O O O O", "tags": "0100100010110011011101001011001101001001100010000001001000010111011011111122122211121122122121122121112221121222221121222221212221111111211112121111111111111111111111", "positions_angstrom": [[7.891, 5.193, 6.387], [9.32, 1.827, 10.472], [6.822, 0.282, 8.117], [1.609, 0.13, 8.068], [1.889, 1.643, 10.348], [0.536, 1.276, 5.946], [8.693, 3.921, 7.051], [8.406, 7.182, 8.088], [3.502, 9.166, 12.012], [0.491, 7.145, 7.981], [8.778, 4.715, 10.161], [7.812, 1.683, 9.942], [2.058, 3.404, 5.437], [9.74, 7.282, 9.027], [9.658, 6.11, 10.173], [7.087, 8.942, 9.963], [4.563, 2.6, 8.326], [2.414, 8.117, 11.443], [2.068, 5.149, 11.613], [7.276, 5.016, 10.657], [5.439, 8.671, 7.82], [9.963, 9.375, 11.269], [3.94, 5.146, 5.299], [1.858, 6.798, 5.708], [2.315, 5.326, 9.97], [4.308, 0.776, 5.997], [5.965, 5.817, 11.286], [0.934, 8.859, 11.754], [6.03, 9.64, 8.971], [7.02, 7.79, 5.914], [6.044, 9.852, 12.204], [4.002, 1.235, 11.921], [7.302, 1.797, 8.383], [9.847, 8.754, 9.766], [4.41, 7.724, 5.553], [0.564, 7.515, 6.384], [7.076, 8.737, 11.575], [9.622, 7.086, 5.757], [4.414, 2.258, 5.248], [3.187, 2.366, 11.069], [9.68, 0.825, 15.356], [1.221, 1.483, 8.87], [6.127, 2.892, 8.424], [3.434, 6.524, 6.034], [5.419, 5.1, 12.6], [3.928, 3.719, 7.371], [5.436, 10.142, 5.64], [4.317, 1.161, 7.589], [8.194, 6.815, 6.508], [3.628, 3.622, 5.782], [8.135, 2.38, 7.099], [2.551, 6.652, 12.161], [0.884, 2.815, 6.366], [3.536, 6.479, 7.644], [10.142, 1.448, 9.144], [1.424, 10.497, 6.446], [8.848, 4.271, 8.612], [2.868, 0.084, 5.709], [5.616, 8.594, 6.204], [9.451, 3.39, 10.946], [0.703, 9.109, 6.127], [6.548, 7.254, 11.835], [2.826, 3.698, 11.914], [4.845, 10.226, 9.925], [10.112, 3.799, 6.278], [4.072, 2.799, 9.816], [3.407, 6.404, 9.307], [1.507, 2.741, 7.883], [4.859, 6.097, 10.058], [8.628, 8.924, 12.092], [4.598, 10.263, 11.54], [2.79, 7.841, 9.868], [3.681, 9.885, 16.34], [0.954, 8.795, 18.401], [10.145, 0.614, 22.222], [8.397, 9.998, 21.935], [2.846, 2.994, 18.749], [6.645, 9.676, 23.747], [8.396, 7.274, 21.743], [8.392, 2.025, 21.736], [9.987, 4.856, 18.191], [8.499, 9.045, 18.54], [1.268, 5.781, 17.918], [4.894, 8.529, 23.324], [8.327, 1.096, 17.901], [4.82, 9.314, 18.535], [1.394, 8.53, 23.328], [1.393, 4.752, 21.938], [6.698, 1.107, 20.061], [4.894, 9.999, 21.933], [8.394, 3.276, 23.322], [6.77, 6.04, 20.067], [8.395, 4.75, 21.936], [5.301, 1.325, 17.882], [8.212, 7.426, 19.664], [3.145, 1.983, 23.691], [3.149, 7.234, 23.7], [1.413, 0.884, 17.804], [6.644, 5.863, 22.227], [3.799, 2.069, 15.552], [6.731, 10.125, 18.533], [3.078, 0.756, 20.029], [4.892, 4.751, 21.936], [6.641, 7.235, 23.695], [6.643, 1.984, 23.689], [3.154, 7.59, 17.719], [9.199, 5.868, 14.796], [4.89, 7.276, 21.74], [5.626, 6.872, 17.922], [4.892, 2.025, 21.736], [10.141, 1.982, 23.694], [1.394, 10.0, 21.935], [3.144, 0.614, 22.221], [1.391, 7.278, 21.745], [3.885, 6.987, 15.275], [8.561, 2.126, 19.623], [8.396, 8.528, 23.326], [0.078, 4.537, 14.296], [3.143, 9.676, 23.748], [1.391, 2.027, 21.738], [4.893, 3.276, 23.321], [10.146, 9.675, 23.751], [10.142, 7.233, 23.704], [1.602, 7.153, 19.504], [10.144, 5.866, 22.229], [1.37, 1.91, 19.583], [1.392, 3.278, 23.324], [6.646, 0.612, 22.22], [3.143, 5.866, 22.228], [4.973, 8.256, 16.515], [10.1, 0.838, 20.076], [9.827, 0.627, 11.574], [8.432, 6.282, 17.777], [6.483, 5.034, 18.119], [4.736, 7.592, 19.69], [4.623, 2.214, 19.518], [6.643, 4.424, 23.749], [6.588, 8.637, 20.044], [2.974, 8.628, 20.025], [8.113, 3.752, 18.48], [5.434, 3.904, 19.264], [10.143, 4.423, 23.752], [2.772, 9.746, 18.264], [3.142, 4.424, 23.751], [6.371, 9.721, 16.563], [10.202, 3.78, 16.532], [8.094, 2.617, 16.113], [10.142, 1.594, 13.873], [2.751, 6.1, 16.496], [5.35, 5.362, 14.758], [9.963, 10.034, 17.263], [9.072, 3.023, 13.992], [5.059, 0.916, 16.054], [3.878, 4.764, 16.693], [6.547, 7.191, 15.386], [6.725, 4.416, 16.219], [1.064, 2.544, 14.324], [10.102, 6.343, 19.97], [0.684, 4.966, 12.433], [8.344, 7.022, 15.882], [2.24, 3.045, 16.448], [9.337, 8.424, 15.929], [1.704, 5.098, 15.303], [6.472, 1.577, 15.233], [10.403, 3.35, 19.482], [3.238, 6.09, 20.12]]}, "structure_after_r2SCAN": {"cell_angstrom": [10.5, 10.5, 29.0], "elements": "O Si O O O O Si O O O Si O O Si O O Si Si Si O O Si O O O Si Si O Si O O O Si O O Si Si O O Si O Si O Si O O O O Si Si O O Si O O Si O O Si O O O O O O O Si O O O Si O O O Hf O O O O O Hf O O Hf O O Hf O O O Hf O O O Hf O O O Hf O Hf O O O O O O O O O O O Hf O O Hf Hf Hf O O Hf O O Hf Hf Hf Hf Hf Hf Hf O O O Hf Hf Hf O O O O O O Hf O O O Tb Ti Ti Tb Tb O Ti O O O O O O Ti Tb O O O O O", "tags": "0100100010110011011101001011001101001001100010000001001000010111011011111122122211121122122121122121112221121222221121222221212221111111211112121111111111111111111111", "positions_angstrom": [[7.891, 5.193, 6.387], [9.31, 1.815, 10.426], [6.822, 0.282, 8.117], [1.609, 0.13, 8.068], [1.864, 1.641, 10.358], [0.536, 1.276, 5.946], [8.693, 3.921, 7.051], [8.406, 7.182, 8.088], [3.474, 9.135, 11.999], [0.491, 7.145, 7.981], [8.832, 4.722, 10.146], [7.798, 1.664, 9.94], [2.058, 3.404, 5.437], [9.74, 7.282, 9.027], [9.71, 6.115, 10.158], [7.07, 8.923, 9.968], [4.563, 2.6, 8.326], [2.393, 8.081, 11.427], [2.102, 5.113, 11.518], [7.333, 5.062, 10.574], [5.439, 8.671, 7.82], [9.939, 9.312, 11.249], [3.94, 5.146, 5.299], [1.858, 6.798, 5.708], [2.406, 5.287, 9.9], [4.308, 0.776, 5.997], [5.98, 5.802, 11.133], [0.906, 8.808, 11.738], [6.03, 9.64, 8.971], [7.02, 7.79, 5.914], [6.009, 9.799, 12.212], [3.988, 1.196, 11.919], [7.302, 1.797, 8.383], [9.826, 8.762, 9.732], [4.41, 7.724, 5.553], [0.564, 7.515, 6.384], [7.042, 8.69, 11.577], [9.622, 7.086, 5.757], [4.414, 2.258, 5.248], [3.186, 2.337, 11.077], [9.73, 0.594, 14.965], [1.221, 1.483, 8.87], [6.127, 2.892, 8.424], [3.434, 6.524, 6.034], [5.353, 4.911, 12.278], [3.928, 3.719, 7.371], [5.436, 10.142, 5.64], [4.317, 1.161, 7.589], [8.194, 6.815, 6.508], [3.628, 3.622, 5.782], [8.135, 2.38, 7.099], [2.536, 6.608, 12.114], [0.884, 2.815, 6.366], [3.536, 6.479, 7.644], [10.132, 1.442, 9.104], [1.424, 10.497, 6.446], [8.848, 4.271, 8.612], [2.868, 0.084, 5.709], [5.616, 8.594, 6.204], [9.458, 3.365, 10.896], [0.703, 9.109, 6.127], [6.5, 7.207, 11.822], [2.856, 3.684, 11.9], [4.835, 10.206, 9.921], [10.112, 3.799, 6.278], [4.063, 2.748, 9.811], [3.432, 6.422, 9.273], [1.507, 2.741, 7.883], [4.928, 6.177, 9.912], [8.605, 8.869, 12.067], [4.576, 10.228, 11.533], [2.769, 7.829, 9.852], [3.748, 9.664, 15.847], [1.026, 8.561, 17.943], [10.221, 0.366, 21.719], [8.474, 9.75, 21.432], [2.931, 2.747, 18.271], [6.722, 9.428, 23.244], [8.472, 7.026, 21.24], [8.469, 1.776, 21.232], [10.034, 4.638, 17.746], [8.565, 8.806, 18.061], [1.318, 5.541, 17.454], [4.97, 8.28, 22.821], [8.383, 0.853, 17.434], [4.885, 9.073, 18.032], [1.47, 8.282, 22.824], [1.47, 4.503, 21.434], [6.767, 0.857, 19.568], [4.97, 9.751, 21.429], [8.47, 3.027, 22.818], [6.841, 5.81, 19.58], [8.471, 4.501, 21.432], [5.402, 1.102, 17.374], [8.281, 7.199, 19.179], [3.222, 1.735, 23.188], [3.225, 6.986, 23.197], [1.493, 0.663, 17.301], [6.721, 5.615, 21.723], [3.847, 1.851, 15.06], [6.797, 9.884, 18.036], [3.156, 0.503, 19.522], [4.968, 4.503, 21.433], [6.717, 6.987, 23.192], [6.72, 1.735, 23.186], [3.184, 7.384, 17.231], [9.117, 5.651, 14.332], [4.967, 7.027, 21.237], [5.635, 6.596, 17.43], [4.968, 1.776, 21.232], [10.217, 1.734, 23.191], [1.47, 9.752, 21.431], [3.22, 0.366, 21.717], [1.467, 7.029, 21.242], [3.908, 6.769, 14.821], [8.643, 1.874, 19.14], [8.472, 8.279, 22.823], [0.022, 4.328, 13.964], [3.219, 9.428, 23.244], [1.467, 1.779, 21.234], [4.969, 3.027, 22.818], [10.222, 9.426, 23.248], [10.218, 6.984, 23.2], [1.676, 6.92, 19.026], [10.22, 5.617, 21.726], [1.452, 1.668, 19.088], [1.469, 3.03, 22.82], [6.722, 0.364, 21.716], [3.219, 5.618, 21.725], [5.027, 8.031, 16.034], [10.182, 0.585, 19.569], [9.818, 0.57, 11.499], [8.475, 6.058, 17.313], [6.556, 4.795, 17.692], [4.802, 7.361, 19.201], [4.707, 1.954, 19.025], [6.72, 4.176, 23.246], [6.652, 8.394, 19.542], [3.05, 8.394, 19.541], [8.182, 3.52, 18.047], [5.501, 3.649, 18.807], [10.22, 4.175, 23.248], [2.837, 9.516, 17.782], [3.218, 4.176, 23.248], [6.455, 9.471, 16.082], [10.219, 3.596, 16.06], [8.1, 2.351, 15.682], [10.196, 1.388, 13.504], [2.766, 5.897, 16.027], [5.357, 5.114, 14.408], [10.04, 9.802, 16.808], [9.076, 2.78, 13.61], [5.094, 0.696, 15.547], [3.87, 4.527, 16.199], [6.568, 6.977, 14.938], [6.758, 4.147, 15.81], [1.11, 2.362, 13.914], [10.166, 6.09, 19.484], [0.646, 4.896, 12.148], [8.356, 6.835, 15.438], [2.274, 2.834, 15.986], [9.417, 8.193, 15.444], [1.696, 4.926, 14.856], [6.507, 1.316, 14.706], [10.487, 3.093, 18.969], [3.313, 5.855, 19.614]]}, "notes_on_the_results": {"known_limit": "Where our DFT code holds a lanthanide's 4f shell in the core, it uses pslibrary's PAW files with an added f projector. That projector was set by agreement with VASP, so a repeat in VASP isn't wholly independent. "}, "run_times": ["melt and quench of 2 cells with the learned potential PET-MAD, 64 runs (166 atoms): 2,041 to 7,983 s each on 4 vCPUs (AMD EPYC, Intel Xeon).", "r²SCAN relaxation in our DFT code, 128 runs (166 atoms): 125 to 1,268 s each on 16 vCPUs (AMD EPYC, Intel Xeon).", "HSE06 single point in our DFT code, 4 runs (166 atoms): 578 to 921 s each on 16 vCPUs (AMD EPYC, Intel Xeon)."]}